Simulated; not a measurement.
{"formula": "MgC2O4·2H2O", "space_group": "Fddd", "property": "spin–orbit splittings at the band edges", "method": {"name": "r²SCAN with spin–orbit coupling", "program": "dft", "known_error": "In our tests on 11 semiconductors with no atom heavier than tellurium, r²SCAN's split-off energies were typically 5% under the measured ones (in Carrier and Wei, arXiv:cond-mat/0403409), while its gaps are usually too narrow, and its spin splittings have had only one test against measurement (Sakano et al., arXiv:1205.3005)."}, "notes": ["The bands, and so the gap, were made self-consistent with spin–orbit coupling, with no atom moved.", "The crystal has an inversion, which with time reversal keeps every level twofold, so no band's spins are split.", "Coordinates of k are in the reciprocal axes of the conventional cell.", "The remaining notes are on the crystal's structure and ground state.", "The gap in r²SCAN+rVV10 is typically 20 to 30% too narrow, by our tests."], "values": {"r²SCAN_gap_without_the_coupling_eV": 4.27, "r²SCAN_gap_with_the_coupling_eV": 4.27, "valence_top_at": "near k = (0.6, 0, 0)", "conduction_bottom_at": "Γ", "valence_spin_splitting_meV": 0, "valence_spin_splitting_coefficient_α_eV_Å": 0, "conduction_spin_splitting_meV": 0, "conduction_spin_splitting_coefficient_α_eV_Å": 0}, "structure": {"origin_choice": 2, "cell": {"a": 5.388, "b": 12.239, "c": 15.294}, "sites": [["Mg", "8a", 0.125, 0.125, 0.125], ["H", "32h", 0.1054, 0.3366, 0.0728], ["C", "16g", 0.125, 0.125, 0.574], ["O", "16f", 0.125, 0.2915, 0.125], ["O", "32h", 0.0828, 0.3723, 0.7872]], "relaxed_in": "r²SCAN+rVV10", "starting_structure": "a measured one from the Crystallography Open Database"}, "ground_state": {"method": "r²SCAN+rVV10", "program": "dft", "energy_above_hull_meV_per_atom": 40, "magnetic_order": "none"}, "notes_on_the_results": {"notes": ["Without the coupling, neither edge is a threefold level that lies clear of the other bands, so no split-off energy is given."]}, "run_times": {"this_property": ["r²SCAN single point (26 atoms, 45 k-points): 7 s on 4 vCPUs (AMD EPYC).", "r²SCAN single point (26 atoms, 160 k-points): 6 s on 16 vCPUs (AMD EPYC).", "r²SCAN single point with band energies (26 atoms, 45 k-points, bands at 59 k-points): 8 s on 16 vCPUs (AMD EPYC).", "r²SCAN single point with band energies, 2 runs (26 atoms, 45 k-points): 8 s (bands at 10 k-points) and 9 s (bands at 12 k-points) on 4 vCPUs (AMD EPYC).", "r²SCAN+SOC single point with band energies (26 atoms, 45 k-points, with a search for the band edges over many further k-points): 12 s on 16 vCPUs (AMD EPYC).", "Together these used 8.5 vCPU-minutes."]}}